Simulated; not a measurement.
{"formula": "Sc3RuC4", "space_group": "Immm", "property": "electric field gradients and quadrupole couplings", "method": {"name": "r²SCAN", "program": "dft", "known_error": "In our tests on 74 crystals, 83 quadrupole couplings of various elements lay typically 10% from the measured ones, and within 25% four times in five, though small ones can be far off."}, "notes": ["The gradients are for atoms at rest. Vzz is the tensor's principal value of largest size. A coupling is the size of eQVzz/h, for the isotope's tabulated quadrupole moment Q (Stone, IAEA, INDC(NDS)-0833, 2021). A site's number counts its element's sites in the structure's order."], "caution": "Some of these results are doubtful; see the notes after them.", "values": {"sites": {"Sc1": {"Vzz_1e21_V_per_m2": -3.1, "asymmetry": 0.38, "Vzz_axis": "along b", "isotope": "45Sc", "quadrupole_coupling_size_MHz": 16.5, "highest_NQR_line_MHz": 3.48}, "Sc2": {"Vzz_1e21_V_per_m2": 2.57, "asymmetry": 0.88, "Vzz_axis": "along a", "isotope": "45Sc", "quadrupole_coupling_size_MHz": 13.7, "highest_NQR_line_MHz": 2.69}, "Ru": {"Vzz_1e21_V_per_m2": 14.9, "asymmetry": 0.04, "isotope": "101Ru", "quadrupole_coupling_size_MHz": 166, "highest_NQR_line_MHz": 49.7}, "C": {"Vzz_1e21_V_per_m2": 2.18, "asymmetry": 0.59}}}, "structure": {"cell": {"a": 3.31, "b": 4.496, "c": 12.367}, "sites": [["Sc", "2a", 0, 0, 0], ["Sc", "4j", 0.5, 0, 0.3106], ["Ru", "2c", 0.5, 0.5, 0], ["C", "8l", 0, 0.3416, 0.3705]], "relaxed_in": "r²SCAN", "starting_structure": "a measured one from the Crystallography Open Database"}, "ground_state": {"method": "r²SCAN", "program": "dft", "energy_above_hull_meV_per_atom": 0, "magnetic_order": "none"}, "notes_on_the_results": {"notes": ["At Ru and C, a coarser mesh of k-points may change the gradient by up to a quarter, or by 0.04 × 10²¹ V/m² where it is small.", "Where the asymmetry is near 1, Vzz's sign and axis say little."]}, "run_times": {"this_property": ["r²SCAN single point with electric field gradients, 2 runs (8 atoms): 6 s (2,304 k-points) and 8 s (4,480 k-points) on 16 vCPUs (AMD EPYC)."]}}